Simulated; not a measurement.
{"material": "amorphous SiO₂/largely crystalline HfO₂ with an oxide layer of 75% Sr and 25% Lu", "family": "dipole layers between amorphous silica and largely crystalline hafnia", "design": {"dopant": "Sr", "codopant": "Lu", "share": 25}, "added_cations_1e14_per_cm2": {"Lu": 1.81, "Sr": 5.44}, "method": "Learned potentials made this structure. NEP89 quenched the two films, and PET-MAD relaxed them, and then, with every mass set to 25 u, melted the middle of the stack at 5000 K, held it at 3200 K for 4.5 ps, cooled it to 1400 K in 9 ps and then to 100 K, and relaxed it. r²SCAN at 500 eV (PAW, Γ point, dipole correction) then relaxed it for up to 12 steps, towards 0.12 eV/Å. Atoms tagged 0 stayed where the potentials put them, and those tagged 2 moved as one body. The undoped stacks' and crystalline oxides' values were calculated beforehand in the DFT code, with the same PAW files. A threshold shift is the vacuum step of a blank, which is the same stack with a layer of HfO₂, less this stack's.", "check_against_measurements": "This method missed its check: for six elements, differences between mean shifts were 0.32 V off, where 0.25 was allowed and predicting no change gives 0.44. That supports a large change's direction, and not its size. The other quantities are unchecked. No measured shift was compared for Lu. Measured with Sr alone, in other stacks: the most negative of five caps of unknown dose (Kirsch et al., Applied Physics Letters, 2008), whose shifts were 0.25 to 0.6 V in size (Sivasubramani et al., VLSI Symposium 2007).", "limits": "There is no silicon channel, gate metal or fixed charge, and the layer was put at the interface by hand. The potentials have no explicit long-range electrostatics. PET-MAD's energies favour large dipoles more than r²SCAN's do, so it probably exaggerates differences between layers. The slab's free faces can set its gap. The melt's height is fixed by an assumed volume for each oxide, which the added thickness mostly repeats.", "note": "This is one small glass. Its step scatters from glass to glass by 0.6 to 1.2 V, depending on the layer, so only the mean of many is a prediction. A state's shares are as the DFT code divides it among the atoms, and another division would give other shares.", "zero_of_the_shifts": "The blank only adds HfO₂ to HfO₂, which should shift nothing, yet its vacuum step lies 0.26 ± 0.05 V from that of the stack with no layer, for an unknown cause. So the zero of these shifts is unsure by about that much, and those from the blank were mostly more negative than the measured ones.", "threshold_shift_of_all_cells_V": {"mean": -1.041, "standard_error": 0.085, "cells": 128, "mean_from_the_stack_with_no_layer": -0.776}, "r2SCAN": {"vacuum_step_hafnia_less_silica_eV": -0.678, "slab_gap_eV": 4.085, "highest_filled_state_shares": {"Si": 0.04, "O": 0.93, "Hf": 0.0, "Sr": 0.01, "Lu": 0.02}, "lowest_empty_state_shares": {"Si": 0.02, "O": 0.53, "Hf": 0.35, "Sr": 0.03, "Lu": 0.06}, "threshold_shift_V": -0.718, "largest_force_left_eV_per_angstrom": 0.063, "dopants": {"Lu": {"effective_coordination_number": 5.05, "oxygen_bond_angstrom": 2.192, "share_of_its_oxygens_on_Si": 0.55, "share_of_its_oxygens_on_Hf": 0.82}, "Sr": {"effective_coordination_number": 5.48, "oxygen_bond_angstrom": 2.562, "share_of_its_oxygens_on_Si": 0.5, "share_of_its_oxygens_on_Hf": 0.62}}, "Si_O_Si_bridges": 40, "oxygens_on_one_Si": 16, "O_O_bonds": 0}, "structure_from_the_learned_potentials": {"cell_angstrom": [10.5, 10.5, 29.0], "elements": "Si O O Si O O O O O O O O O O Si O O O O Si O Si O Si O O O Si O O Si O Si Si O O O O O Si O O Si Si Si Si Si O O O O O O Si Si O O O Si Si Si Si O O O O O O Si Si O O O O Hf O O Hf Hf O O Hf O O O O O Hf Hf O O Hf Hf O O Hf O O O O O Hf O O O Hf Hf Hf O O Hf O O O Hf O O O O O O O O Hf O Hf Hf Hf Hf O O O O O O O O Hf Hf Hf Hf O O O O Sr Sr Sr O Lu O O O O Sr Sr O Sr O O Lu", "tags": "10011111001101001000000010101101100110010001010000011001001111001111100122122122222111111222112121112121222112121222112211221121211122121222111111111111111111111", "positions_angstrom": [[5.421, 5.07, 10.164], [6.033, 1.217, 6.482], [3.886, 8.082, 8.798], [4.256, 3.274, 12.572], [0.052, 0.593, 9.578], [1.604, 6.176, 14.846], [9.49, 7.366, 11.084], [7.014, 4.867, 10.396], [4.447, 2.524, 8.208], [1.002, 2.716, 5.445], [5.848, 6.233, 13.642], [6.809, 2.18, 10.485], [8.086, 0.843, 8.167], [1.432, 7.672, 9.927], [3.244, 1.565, 8.738], [6.092, 9.52, 8.014], [2.448, 1.84, 10.1], [9.304, 9.105, 8.216], [6.905, 5.936, 6.21], [1.547, 9.244, 6.048], [5.449, 5.414, 8.46], [9.769, 4.477, 8.677], [0.288, 3.91, 7.577], [2.596, 6.413, 6.172], [9.04, 1.059, 13.058], [10.462, 9.365, 5.769], [8.409, 9.933, 10.519], [6.982, 0.121, 7.184], [5.155, 6.498, 10.949], [3.483, 0.169, 13.822], [2.14, 1.703, 6.06], [8.485, 3.586, 12.067], [5.005, 7.069, 12.496], [4.805, 9.402, 8.985], [7.857, 9.764, 6.116], [8.921, 3.352, 9.419], [3.453, 7.118, 12.985], [8.753, 5.523, 7.987], [1.642, 5.239, 5.574], [1.016, 1.326, 10.669], [5.622, 3.816, 6.309], [9.032, 7.354, 6.153], [8.516, 5.862, 6.423], [9.586, 2.502, 12.624], [4.952, 2.414, 6.658], [0.373, 6.66, 10.72], [9.152, 8.893, 6.581], [4.192, 6.049, 6.152], [2.104, 0.169, 5.508], [2.278, 7.878, 5.466], [9.487, 4.816, 5.562], [1.473, 0.324, 11.921], [1.033, 6.376, 12.243], [5.515, 5.344, 6.825], [2.284, 7.912, 8.549], [5.46, 9.39, 10.4], [2.138, 6.531, 7.726], [2.01, 1.713, 7.696], [9.077, 10.468, 9.177], [1.91, 7.05, 13.458], [2.025, 6.246, 16.466], [7.761, 3.399, 10.582], [3.814, 0.082, 8.576], [1.738, 9.137, 7.652], [0.132, 5.326, 9.807], [0.195, 2.481, 11.416], [4.565, 3.965, 11.049], [2.813, 2.485, 12.581], [2.305, 1.07, 13.161], [0.465, 4.179, 5.987], [3.65, 2.209, 5.71], [1.342, 1.176, 14.472], [7.32, 10.091, 23.489], [2.072, 3.08, 23.506], [4.523, 0.239, 18.364], [2.072, 10.084, 23.494], [4.515, 6.577, 23.555], [2.113, 7.971, 19.366], [5.944, 3.08, 22.015], [9.759, 3.084, 23.552], [7.319, 3.087, 23.482], [0.699, 10.085, 22.022], [9.761, 6.587, 23.546], [9.359, 3.855, 16.361], [7.127, 4.649, 15.323], [8.177, 3.149, 18.528], [3.839, 0.14, 16.407], [10.249, 2.023, 15.597], [7.106, 4.792, 19.411], [2.071, 6.587, 23.505], [4.515, 3.074, 23.55], [0.701, 3.086, 22.031], [10.139, 4.208, 18.197], [0.645, 3.153, 19.808], [10.084, 4.834, 21.737], [7.392, 1.333, 19.405], [2.108, 8.332, 21.543], [9.261, 0.697, 19.145], [6.0, 10.385, 19.844], [2.95, 1.317, 18.86], [7.356, 8.334, 21.538], [5.158, 5.065, 15.283], [10.082, 8.336, 21.731], [0.651, 6.843, 19.896], [2.111, 4.837, 21.55], [8.614, 8.335, 23.12], [3.364, 1.327, 23.128], [7.211, 3.143, 16.646], [5.54, 7.031, 16.21], [7.358, 4.842, 21.533], [0.805, 1.229, 19.127], [4.514, 10.077, 23.553], [10.208, 3.244, 13.934], [9.761, 10.085, 23.545], [8.611, 1.335, 23.116], [7.354, 1.335, 21.531], [1.904, 7.807, 17.038], [8.29, 1.565, 15.896], [10.083, 1.338, 21.732], [4.828, 1.328, 21.731], [3.531, 5.623, 16.604], [6.448, 10.301, 14.938], [4.833, 4.831, 21.74], [3.363, 8.327, 23.128], [6.071, 3.056, 19.975], [4.915, 6.862, 18.135], [8.611, 4.834, 23.12], [8.415, 9.958, 15.943], [5.945, 10.08, 22.02], [4.094, 8.75, 18.543], [1.05, 9.783, 19.71], [8.507, 8.45, 14.572], [2.108, 1.339, 21.543], [4.831, 8.328, 21.737], [8.852, 5.609, 18.842], [7.321, 6.586, 23.499], [10.397, 10.388, 16.086], [0.702, 6.585, 22.028], [5.95, 6.581, 22.025], [3.366, 4.828, 23.133], [4.972, 1.095, 14.975], [6.166, 6.591, 19.746], [0.619, 2.253, 17.39], [3.339, 6.331, 19.215], [1.404, 8.53, 13.884], [8.847, 8.127, 19.418], [9.902, 9.333, 12.544], [3.292, 3.905, 19.468], [6.194, 1.379, 17.708], [1.928, 9.747, 15.568], [5.757, 8.476, 12.712], [7.82, 9.01, 17.438], [5.294, 2.926, 15.774], [4.106, 4.402, 13.707], [9.201, 5.365, 14.335], [6.555, 0.358, 11.895], [5.272, 2.111, 13.119], [7.418, 7.744, 9.921], [5.923, 4.795, 17.772], [1.038, 5.293, 17.323], [6.426, 8.129, 14.679]]}, "structure_after_r2SCAN": {"cell_angstrom": [10.5, 10.5, 29.0], "elements": "Si O O Si O O O O O O O O O O Si O O O O Si O Si O Si O O O Si O O Si O Si Si O O O O O Si O O Si Si Si Si Si O O O O O O Si Si O O O Si Si Si Si O O O O O O Si Si O O O O Hf O O Hf Hf O O Hf O O O O O Hf Hf O O Hf Hf O O Hf O O O O O Hf O O O Hf Hf Hf O O Hf O O O Hf O O O O O O O O Hf O Hf Hf Hf Hf O O O O O O O O Hf Hf Hf Hf O O O O Sr Sr Sr O Lu O O O O Sr Sr O Sr O O Lu", "tags": "10011111001101001000000010101101100110010001010000011001001111001111100122122122222111111222112121112121222112121222112211221121211122121222111111111111111111111", "positions_angstrom": [[5.465, 5.097, 10.116], [6.033, 1.217, 6.482], [3.886, 8.082, 8.798], [4.318, 3.348, 12.481], [0.083, 0.58, 9.537], [1.736, 6.173, 14.706], [9.507, 7.309, 11.113], [7.051, 4.874, 10.366], [4.447, 2.524, 8.208], [1.002, 2.716, 5.445], [5.995, 6.265, 13.488], [6.787, 2.186, 10.405], [8.086, 0.843, 8.167], [1.408, 7.693, 9.909], [3.244, 1.565, 8.738], [6.092, 9.52, 8.014], [2.474, 1.887, 10.08], [9.304, 9.105, 8.216], [6.905, 5.936, 6.21], [1.547, 9.244, 6.048], [5.449, 5.414, 8.46], [9.769, 4.477, 8.677], [0.288, 3.91, 7.577], [2.596, 6.413, 6.172], [9.233, 1.094, 13.034], [10.462, 9.365, 5.769], [8.451, 9.946, 10.511], [6.982, 0.121, 7.184], [5.226, 6.546, 10.857], [3.662, 0.203, 13.619], [2.14, 1.703, 6.06], [8.499, 3.55, 12.002], [5.114, 7.116, 12.398], [4.805, 9.402, 8.985], [7.857, 9.764, 6.116], [8.921, 3.33, 9.374], [3.567, 7.163, 12.876], [8.753, 5.523, 7.987], [1.642, 5.239, 5.574], [1.045, 1.346, 10.603], [5.622, 3.816, 6.309], [9.032, 7.354, 6.153], [8.516, 5.862, 6.423], [9.681, 2.547, 12.524], [4.952, 2.414, 6.658], [0.394, 6.64, 10.696], [9.152, 8.893, 6.581], [4.192, 6.049, 6.152], [2.104, 0.169, 5.508], [2.278, 7.878, 5.466], [9.487, 4.816, 5.562], [1.54, 0.365, 11.848], [1.129, 6.357, 12.171], [5.515, 5.344, 6.825], [2.284, 7.912, 8.549], [5.458, 9.429, 10.392], [2.138, 6.531, 7.726], [2.01, 1.713, 7.696], [9.095, 10.476, 9.156], [2.03, 7.066, 13.345], [2.189, 6.266, 16.3], [7.756, 3.388, 10.527], [3.814, 0.082, 8.576], [1.738, 9.137, 7.652], [0.148, 5.31, 9.796], [0.229, 2.533, 11.277], [4.574, 4.02, 10.96], [2.89, 2.547, 12.486], [2.451, 1.106, 13.038], [0.465, 4.179, 5.987], [3.65, 2.209, 5.71], [1.533, 1.221, 14.37], [7.484, 10.129, 23.206], [2.236, 3.118, 23.224], [4.676, 0.3, 18.141], [2.236, 10.123, 23.212], [4.679, 6.615, 23.273], [2.259, 8.033, 19.125], [6.108, 3.118, 21.732], [9.923, 3.122, 23.27], [7.483, 3.125, 23.2], [0.863, 10.123, 21.74], [9.925, 6.625, 23.264], [9.538, 3.943, 16.143], [7.307, 4.713, 15.089], [8.349, 3.204, 18.299], [3.991, 0.17, 16.202], [10.419, 2.101, 15.401], [7.252, 4.846, 19.145], [2.235, 6.625, 23.222], [4.679, 3.113, 23.268], [0.865, 3.124, 21.749], [10.28, 4.265, 17.988], [0.791, 3.197, 19.569], [10.248, 4.873, 21.454], [7.536, 1.382, 19.134], [2.272, 8.371, 21.26], [9.396, 0.73, 18.85], [6.17, 10.412, 19.575], [3.09, 1.363, 18.598], [7.52, 8.372, 21.255], [5.326, 5.113, 15.129], [10.246, 8.374, 21.448], [0.802, 6.888, 19.613], [2.275, 4.875, 21.267], [8.778, 8.373, 22.837], [3.528, 1.366, 22.845], [7.396, 3.222, 16.41], [5.671, 7.109, 16.013], [7.522, 4.881, 21.251], [0.938, 1.273, 18.883], [4.678, 10.115, 23.27], [10.374, 3.338, 13.757], [9.925, 10.123, 23.263], [8.775, 1.373, 22.834], [7.518, 1.374, 21.248], [2.051, 7.838, 16.82], [8.472, 1.635, 15.712], [10.247, 1.376, 21.45], [4.992, 1.366, 21.448], [3.699, 5.674, 16.438], [6.618, 10.381, 14.696], [4.997, 4.869, 21.457], [3.527, 8.365, 22.846], [6.231, 3.095, 19.685], [5.07, 6.952, 17.928], [8.775, 4.873, 22.837], [8.599, 10.042, 15.723], [6.109, 10.119, 21.738], [4.238, 8.818, 18.303], [1.192, 9.83, 19.448], [8.717, 8.512, 14.373], [2.272, 1.378, 21.26], [4.995, 8.367, 21.455], [8.985, 5.68, 18.575], [7.485, 6.624, 23.216], [10.571, 10.432, 15.953], [0.866, 6.624, 21.745], [6.114, 6.619, 21.742], [3.53, 4.866, 22.85], [5.126, 1.153, 14.82], [6.334, 6.651, 19.496], [0.784, 2.335, 17.179], [3.505, 6.416, 19.007], [1.524, 8.546, 13.751], [8.995, 8.193, 19.133], [10.033, 9.354, 12.429], [3.347, 3.999, 19.116], [6.341, 1.407, 17.437], [2.078, 9.768, 15.422], [5.908, 8.501, 12.592], [7.898, 9.02, 17.124], [5.467, 2.994, 15.578], [4.172, 4.479, 13.608], [9.351, 5.476, 14.095], [6.596, 0.383, 11.854], [5.362, 2.205, 12.995], [7.426, 7.775, 9.986], [6.098, 4.862, 17.496], [1.262, 5.299, 17.192], [6.639, 8.181, 14.539]]}, "run_times": ["melt and quench of 2 cells with the learned potential PET-MAD, 64 runs (161 atoms): 2,335 to 5,266 s each on 4 vCPUs (AMD EPYC, Intel Xeon).", "r²SCAN relaxation, 128 runs (161 atoms): 110 to 1,275 s each on 16 vCPUs (AMD EPYC, Intel Xeon).", "HSE06 single point, 4 runs (161 atoms): 382 to 676 s each on 16 vCPUs (AMD EPYC)."]}